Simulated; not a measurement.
{"material": "amorphous Nb₀.₉Ga₀.₁O₂.₄ on GaN", "family": "amorphous insulators on GaN and silicon carbide", "design": {"channel": "GaN", "host": "Nb", "guest": "Ga", "share": 0.1, "nitrogen": 0}, "what": "one cell of amorphous Nb₀.₉Ga₀.₁O₂.₄", "formula": "Ga3Nb27O72", "method": "Quenched from the melt with the learned potential PET-MAD, which also gave the vibrations, and relaxed with its cell in r²SCAN (our DFT code). The gap with vibrations is from one snapshot, so its difference from the gap at rest is noisy. A gap is at Γ. It passes over one filled level for every 20 anions, and up to as many empty ones that are spread over fewer than ten atoms. The number of empty levels that are passed over is 0 in r²SCAN, 0 in HSE06, and in dielectric-dependent PBE0 0 at rest and 1 in the snapshot. So those four gaps may not all end on the same level. With no empty level passed over in each, and the same filled ones, the gaps would be 3.54, 4.57, 5.42 and 4.72 eV. Our DFT code is version 0.2.0, and VASP is version 6.6.1, in our patched build r10. PET-MAD gives forces in two ways, as the gradient of its energy and by a quicker direct prediction, which needn't agree with it. This cell was quenched with the gradient, and the glasses in the method's own check against measurements with the direct forces. The optical permittivity is from r²SCAN in VASP.", "check_against_measurements": {"summary": "Barriers for holes were compared with 18 photoemission values from three groups, mostly of simple oxides on GaN. A change of insulator within one group's values was 0.63 eV off, against 1.03 eV for predicting no change, but among the metal oxides alone it was hardly better than predicting no change. Barriers for electrons failed the same check (1.6 eV off, no better than no change), and oxynitrides, the interface's own dipole and the other properties are unchecked.", "properties": {"barrier for holes": {"bar": "missed, with an error in a change of 0.63 eV, where 0.5 was allowed and predicting no change gives 1.03", "least_change_taken_as_resolved": "0.65 eV"}}, "failed": {"barrier for electrons": "an error in a change of 1.63 eV, against a bar of 0.50 and 1.60 for predicting no change"}}, "known_limit": "Against 12 measured cases on GaN and SiC, ten of this method's conduction edges were within about 0.8 eV, as often high as low. MgO's was about 3 eV too low, and that of an oxide of Al and Ti 1.5 eV too high. So a change in the barrier for electrons between insulators was no better than predicting none.", "caveats": ["By our own rule, a cell is partly crystallised if its cations' strongest Bragg peak is over half a perfect crystal's. Glassy ones have 0.15 to 0.4 of it, and some lie between.", "The hybrid's gaps of these glasses can miss those of real films by about 2 eV either way. Silica's is 9.9 eV against a measured 8.9 (Afanas'ev and Stesmans, 2000), and MgO's barriers on GaN are 2.3 eV for holes and 0.1 for electrons, against a measured 1.2 and 2.8 (Supardan and colleagues, 2019)."], "quench_ps": 14.1, "partly_crystallised": false, "density_g_cm3": 3.74, "optical_permittivity_zz": 3.865, "gap_ev": {"r2scan": 3.536, "hse06": 4.572, "dielectric_dependent_pbe0": 5.416, "dielectric_dependent_pbe0_with_vibrations": 4.915}, "cations": {"Ga": {"anions_around": 4.333, "median_bond_angstrom": 1.859}, "Nb": {"anions_around": 5.259, "median_bond_angstrom": 1.937}}, "largest_force_left_ev_angstrom": 0.053, "structure_from_learned_potential": {"lattice_angstrom": [[12.052, 0.0, 0.0], [0.0, 12.052, 0.0], [0.0, 0.0, 12.052]], "sites_fractional": [["O", 0.7782, 0.5808, 0.466], ["O", 0.3477, 0.2603, 0.8068], ["O", 0.1445, 0.3082, 0.4768], ["O", 0.8551, 0.5202, 0.8987], ["Nb", 0.3275, 0.2729, 0.9596], ["O", 0.9719, 0.2834, 0.889], ["O", 0.9147, 0.4323, 0.5439], ["O", 0.1589, 0.09, 0.4153], ["O", 0.4381, 0.0585, 0.784], ["Nb", 0.3954, 0.9105, 0.8577], ["Ga", 0.6714, 0.5395, 0.5691], ["Nb", 0.4334, 0.7442, 0.2645], ["O", 0.3915, 0.2073, 0.5103], ["O", 0.3021, 0.7376, 0.181], ["Nb", 0.2174, 0.6885, 0.0458], ["O", 0.549, 0.1047, 0.6117], ["O", 0.6006, 0.7609, 0.2588], ["Nb", 0.3724, 0.8154, 0.5573], ["O", 0.6473, 0.6902, 0.6062], ["O", 0.6916, 0.3765, 0.5387], ["O", 0.3292, 0.4252, 0.5012], ["O", 0.9396, 0.2684, 0.093], ["O", 0.242, 0.991, 0.8718], ["O", 0.4748, 0.5985, 0.2021], ["Nb", 0.6359, 0.8106, 0.6905], ["O", 0.9826, 0.1948, 0.5713], ["Nb", 0.6423, 0.9082, 0.256], ["Nb", 0.1855, 0.4378, 0.5678], ["O", 0.4914, 0.3161, 0.6561], ["O", 0.1233, 0.7192, 0.7109], ["O", 0.3888, 0.406, 0.0108], ["O", 0.5606, 0.4057, 0.1427], ["O", 0.3694, 0.1136, 0.2855], ["O", 0.5291, 0.5165, 0.5195], ["Nb", 0.3165, 0.0984, 0.4245], ["Nb", 0.9126, 0.3352, 0.2432], ["O", 0.9844, 0.8781, 0.459], ["Ga", 0.0463, 0.1949, 0.0057], ["Nb", 0.243, 0.6547, 0.77], ["Nb", 0.4767, 0.3754, 0.5132], ["O", 0.891, 0.2763, 0.3981], ["O", 0.1561, 0.8223, 0.0197], ["Nb", 0.0026, 0.2489, 0.7252], ["O", 0.3207, 0.7722, 0.8622], ["O", 0.5295, 0.8443, 0.8025], ["Nb", 0.6586, 0.0343, 0.5397], ["Nb", 0.0683, 0.8027, 0.5722], ["Nb", 0.9287, 0.5739, 0.4607], ["Nb", 0.7169, 0.5802, 0.8547], ["O", 0.8011, 0.9017, 0.2663], ["O", 0.8714, 0.6929, 0.1193], ["O", 0.0442, 0.0513, 0.0248], ["O", 0.1062, 0.6147, 0.1299], ["O", 0.2765, 0.0037, 0.1316], ["O", 0.1802, 0.2668, 0.997], ["O", 0.2635, 0.1224, 0.6457], ["O", 0.5371, 0.3203, 0.3736], ["O", 0.0748, 0.123, 0.7763], ["O", 0.8465, 0.2828, 0.7053], ["O", 0.7574, 0.293, 0.2344], ["O", 0.9597, 0.6778, 0.3341], ["O", 0.7228, 0.7265, 0.8115], ["Nb", 0.95, 0.9282, 0.3162], ["Nb", 0.4127, 0.173, 0.6835], ["O", 0.9416, 0.475, 0.315], ["Nb", 0.8234, 0.3034, 0.5492], ["O", 0.6869, 0.512, 0.7257], ["O", 0.0533, 0.269, 0.2737], ["O", 0.7285, 0.9275, 0.6362], ["O", 0.7571, 0.1461, 0.5228], ["O", 0.2033, 0.793, 0.5095], ["O", 0.7369, 0.3334, 0.9726], ["O", 0.9524, 0.0745, 0.3439], ["O", 0.4504, 0.9046, 0.2456], ["O", 0.3979, 0.1591, 0.0277], ["O", 0.3046, 0.907, 0.6821], ["O", 0.371, 0.6235, 0.0154], ["O", 0.5201, 0.8663, 0.5844], ["O", 0.4013, 0.7362, 0.4135], ["O", 0.0704, 0.9274, 0.6678], ["Nb", 0.1886, 0.0117, 0.732], ["Nb", 0.047, 0.2021, 0.4188], ["O", 0.8939, 0.4628, 0.1218], ["O", 0.6049, 0.9777, 0.1308], ["O", 0.3627, 0.6992, 0.6554], ["O", 0.2472, 0.5155, 0.6966], ["Nb", 0.425, 0.0344, 0.1404], ["O", 0.9584, 0.686, 0.5668], ["Nb", 0.6005, 0.2921, 0.2337], ["Nb", 0.8706, 0.3793, 0.9796], ["O", 0.6001, 0.5655, 0.9625], ["Ga", 0.1363, 0.9573, 0.0916], ["O", 0.06, 0.903, 0.216], ["O", 0.1014, 0.357, 0.6881], ["O", 0.4339, 0.9382, 0.0011], ["O", 0.1063, 0.5391, 0.4953], ["Nb", 0.4809, 0.5296, 0.0617], ["O", 0.622, 0.9913, 0.3933], ["O", 0.3572, 0.9624, 0.4687], ["O", 0.5408, 0.1654, 0.1834], ["Nb", 0.9585, 0.6066, 0.1913], ["O", 0.186, 0.6071, 0.9099]]}, "structure_after_r2scan": {"lattice_angstrom": [[12.089, -0.246, 0.247], [-0.246, 12.096, -0.029], [0.247, -0.029, 11.759]], "sites_fractional": [["O", 0.786, 0.5863, 0.4736], ["O", 0.3294, 0.2594, 0.811], ["O", 0.1476, 0.2943, 0.4623], ["O", 0.8584, 0.5204, 0.8943], ["Nb", 0.3104, 0.2793, 0.9678], ["O", 0.9714, 0.2787, 0.8878], ["O", 0.9161, 0.4292, 0.5408], ["O", 0.1448, 0.0779, 0.4235], ["O", 0.4303, 0.0688, 0.7906], ["Nb", 0.3928, 0.9204, 0.8605], ["Ga", 0.6696, 0.5463, 0.5714], ["Nb", 0.4425, 0.7497, 0.2514], ["O", 0.3805, 0.2215, 0.5147], ["O", 0.3175, 0.7587, 0.1624], ["Nb", 0.234, 0.6997, 0.032], ["O", 0.5339, 0.1118, 0.604], ["O", 0.5975, 0.7666, 0.2155], ["Nb", 0.3819, 0.8288, 0.558], ["O", 0.6348, 0.696, 0.6109], ["O", 0.69, 0.3788, 0.5446], ["O", 0.3358, 0.4289, 0.4794], ["O", 0.9179, 0.2561, 0.0914], ["O", 0.2357, 0.991, 0.8863], ["O", 0.4586, 0.594, 0.2116], ["Nb", 0.6427, 0.8146, 0.7008], ["O", 0.9753, 0.1897, 0.5698], ["Nb", 0.6553, 0.9145, 0.2467], ["Nb", 0.1891, 0.4316, 0.5445], ["O", 0.4843, 0.3268, 0.659], ["O", 0.1295, 0.7155, 0.7257], ["O", 0.3765, 0.4145, 0.0109], ["O", 0.5452, 0.3946, 0.1427], ["O", 0.3504, 0.1267, 0.2934], ["O", 0.5353, 0.5188, 0.509], ["Nb", 0.2989, 0.1047, 0.4401], ["Nb", 0.9076, 0.3306, 0.2408], ["O", 0.9941, 0.8656, 0.4729], ["Ga", 0.0322, 0.1902, 0.0087], ["Nb", 0.2517, 0.649, 0.763], ["Nb", 0.4781, 0.3773, 0.5076], ["O", 0.8845, 0.2687, 0.3974], ["O", 0.1472, 0.8168, 0.018], ["Nb", 0.0032, 0.2452, 0.7207], ["O", 0.3161, 0.7772, 0.8759], ["O", 0.5273, 0.8542, 0.8044], ["Nb", 0.6456, 0.0327, 0.5389], ["Nb", 0.0777, 0.7935, 0.583], ["Nb", 0.9351, 0.5683, 0.4599], ["Nb", 0.726, 0.5869, 0.8592], ["O", 0.7942, 0.8692, 0.3076], ["O", 0.8931, 0.6814, 0.1095], ["O", 0.0349, 0.0467, 0.0219], ["O", 0.127, 0.6143, 0.1249], ["O", 0.2549, 0.9967, 0.1447], ["O", 0.1637, 0.2719, 0.011], ["O", 0.2626, 0.1129, 0.6408], ["O", 0.5402, 0.3083, 0.3724], ["O", 0.0779, 0.1242, 0.7758], ["O", 0.8485, 0.289, 0.7126], ["O", 0.7494, 0.3021, 0.2339], ["O", 0.9702, 0.6755, 0.3324], ["O", 0.7297, 0.7352, 0.8128], ["Nb", 0.9434, 0.9086, 0.332], ["Nb", 0.4071, 0.1812, 0.6843], ["O", 0.943, 0.4721, 0.3113], ["Nb", 0.8154, 0.3022, 0.5559], ["O", 0.6875, 0.5208, 0.7295], ["O", 0.0442, 0.2568, 0.2629], ["O", 0.7274, 0.9332, 0.6344], ["O", 0.7482, 0.1484, 0.538], ["O", 0.2126, 0.7886, 0.5147], ["O", 0.7332, 0.3346, 0.978], ["O", 0.9425, 0.0584, 0.3542], ["O", 0.4705, 0.9245, 0.23], ["O", 0.3753, 0.1707, 0.0426], ["O", 0.3078, 0.9101, 0.6916], ["O", 0.3927, 0.6307, 0.0085], ["O", 0.5279, 0.884, 0.5806], ["O", 0.4149, 0.7576, 0.4065], ["O", 0.072, 0.9166, 0.6855], ["Nb", 0.1847, 0.009, 0.7441], ["Nb", 0.036, 0.1899, 0.4108], ["O", 0.9123, 0.4554, 0.1137], ["O", 0.6983, 0.9811, 0.1249], ["O", 0.3758, 0.7092, 0.6569], ["O", 0.2445, 0.5195, 0.6744], ["Nb", 0.3992, 0.0426, 0.151], ["O", 0.9772, 0.668, 0.5772], ["Nb", 0.5952, 0.2817, 0.2243], ["Nb", 0.8696, 0.3778, 0.9727], ["O", 0.6121, 0.563, 0.9722], ["Ga", 0.12, 0.9507, 0.0864], ["O", 0.0408, 0.8919, 0.2133], ["O", 0.1038, 0.3524, 0.6762], ["O", 0.4323, 0.9579, 0.0045], ["O", 0.1135, 0.5277, 0.4693], ["Nb", 0.4792, 0.5285, 0.0652], ["O", 0.6277, 0.0086, 0.385], ["O", 0.3531, 0.9722, 0.4727], ["O", 0.5419, 0.1468, 0.1765], ["Nb", 0.9771, 0.6017, 0.1858], ["O", 0.2083, 0.5928, 0.9075]]}, "run_times": ["r²SCAN and HSE06 on the channel's crystal in our DFT code (4 atoms): 11 s on 16 vCPUs (Intel Xeon).", "melt and quench of the insulator on the channel with PET-MAD, 10 runs (279 atoms): 585 to 1,452 s each on 16 vCPUs (AMD EPYC, Intel Xeon).", "r²SCAN relaxation of the stack in our DFT code, 10 runs (369 atoms): 603 to 1,442 s each on 16 vCPUs (Intel Xeon).", "melt, quench and vibrations of the glass with PET-MAD, on its energy's gradient, 6 runs (102 atoms): 3,285 to 3,329 s each on 4 vCPUs (AMD EPYC).", "r²SCAN relaxation of the glass in our DFT code, 6 runs (102 atoms): 168 to 467 s each on 16 vCPUs (AMD EPYC, Intel Xeon).", "levels of the glass in our DFT code, once with HSE06 and twice with dielectric-dependent PBE0, 6 runs (102 atoms): 267 to 766 s each on 16 vCPUs (AMD EPYC, Intel Xeon)."]}